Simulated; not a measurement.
{"title": "Electromigration: the electrons' wind on dissolved Pt as it jumps into a vacancy of Ag", "method": "Plane-wave PAW DFT, at 570 eV with a Fermi–Dirac smearing of 0.1 eV and no spin–orbit coupling, in a cell of 64 sites at the cold lattice. r²SCAN relaxed this named jump's ends, from shaken starts, and its path, by a nudged elastic band of five images, and searched its start and top for lower electronic states. Other routes through the crystal weren't searched here. On a spline through that band, and with no further relaxation, 11 images (half of them by symmetry) gave self-consistent Hamiltonians on 5×5×5 k-points, which the program projected on s, p and d orbitals on 2×2×2. The highest energy is that of a parabola through the top three. The wind is from our own script, and not from that program. It sets each Hamiltonian into the infinite crystal, solves for the scattered waves at the Fermi level (broadened by 0.06 eV) to all orders, fills them as a current would with one relaxation time for all, and sums their work on the atom and its yielding neighbours. Between images it interpolates the Hamiltonians by a cubic, and takes more points of that wherever the force peaks. PBEsol, RPBE and LAK take the same path, scaled to each one's own volume of the crystal, and start from the same spin state. This is a jump in the bulk, whereas atoms in a thin line mostly move along its boundaries and faces. LAK's energies aren't given.", "our tests": "From cells of 64 sites to ones of 108 or 125, r²SCAN's K changed by 1 to 11% for the own atoms of Al, Cu and Mo, by 9 µΩ·cm (over half of a value near zero) for Rh's, and by 40% for Ni in NiAl. From about 100 sites to twice as many, it changed by 7% for that jump and by 4% for one of Al in CuAl2. Twice as many images changed it by 2% or less for Mn in Cu and Nb in Al3Nb, by 3 and 12 µΩ·cm (17% and nearly all, of values near zero) for Ir in IrAl and Rh in RhSi, and by 6 to 48% for Co in Cu, Rh, Ir, W and Co2Si, whose electronic state seems to switch on the way. A band of 11 images changed it by at most 5% in five crooked jumps, and twice the broadening raised Mo's by 11%. On unrelaxed jumps in PBEsol, a rough second route through the program's own linear response gave the force at the top within about 15% in Cu and Al and 35% in Mo. The single relaxation time is untested, and matters most where electrons and holes nearly cancel.", "lab check": "This method missed its lab check. Against 14 firmly measured effective charges times resistivities, nearly all in noble or simple metals, the main method had the wrong sign in 1 (sodium, whose cold cell distorted), and erred by a factor of 1.7 on average, with a wrong sign counted as tenfold. Against 14 less certain ones it had the wrong sign in 4, and the factor was 3.3. In transition metals its sign was wrong in 3 of 4. Most measurements include the direct force, and laboratories differ severalfold. We found none for Ru, Mo, Rh, Ir, W or a compound.", "host": {"formula": "Ag", "structure": "fcc", "space group": "Fm-3m (225)", "a, b and c in r²SCAN, Å": [4.105, 4.105, 4.105]}, "jump": {"sites": "from the Ag site to another", "length, Å": 2.9, "in units of a, b and c": [0.0, 0.5, 0.5]}, "result": {"about": "K is the current's work over the whole jump, divided by the jump's length, the charge e and the current density. It's negative where the atom is pushed along the electrons' flow, towards the anode, and K over the metal's resistivity is the wind's part of this jump's effective charge Z*. The field's direct force isn't in it. An element's measured Z* combines all the jumps that carry it through the crystal, and a solute's also has the flow of vacancies around it.", "the wind's coefficient K, in µΩ·cm, for a current along the jump": {"r²SCAN": -230, "PBEsol": -221, "RPBE": -241, "LAK": -243}, "K with the Fermi level 0.05 eV lower and higher, in r²SCAN": [-232, -227], "direction": "As calculated, with the current along the jump, the wind pushes it along the electrons' flow in each method, and their range is 9% of their mean.", "the size of its mean force at 10 MA/cm², in r²SCAN, eV/µm": 0.23, "the highest energy over the start, with no current, eV": {"r²SCAN": 1.07, "PBEsol": 1.2, "RPBE": 0.95}, "rates": {"about": "The common logarithm of (kT/h) exp(−E/kT), per second, for this jump once the vacancy is there, with the highest energy as E. The prefactor is assumed, so it may be a power of ten or two off. In our tests, larger cells changed such barriers by up to 7%, or by up to about 2.5 powers of ten at 105 °C.", "105 °C": {"r²SCAN": -1.4, "PBEsol": -3.1, "RPBE": 0.2}, "400 °C": {"r²SCAN": 5.1, "PBEsol": 4.2, "RPBE": 6.0}}}, "along the path, in r²SCAN": {"the atom's progress along the jump at each image, Å": [-0.04, 0.14, 0.4, 0.74, 1.1, 1.45, 1.8, 2.16, 2.5, 2.76, 2.94], "energy at each image, eV": [0.0, 0.07, 0.3, 0.66, 0.96, 1.07, 0.96, 0.66, 0.3, 0.07, 0.0], "K in each stretch between images, µΩ·cm": [-105, -155, -209, -266, -307, -306, -266, -210, -154, -104], "its nearest atoms in r²SCAN, Å": {"at the start": ["4 Ag at 2.85", "1 Ag at 2.86", "4 Ag at 2.87", "2 Ag at 2.88"], "at the top": ["4 Ag at 2.68", "4 Ag at 3.03"]}, "the whole defect's resistivity, µΩ·cm per at.%": {"by our script, with Ziman's formula, along the jump": {"at the start": 3.09, "at the middle image": 5.55}, "at the start, as a mean over directions": {"by that formula": 2.83, "by the program's own solver, in r²SCAN": 2.81}}}, "series": ["The electrons' wind on dissolved Pt in conductors for wiring", "The electrons' wind on atoms that jump 2.90 Å into a vacancy of Ag"], "structures, in r²SCAN": {"crystal": {"primitive vectors, Å": [[0.0, 2.0523, 2.0523], [2.0523, 0.0, 2.0523], [2.0523, 2.0523, 0.0]], "atoms, Å": ["Ag 0 0 0"], "supercell, in primitive vectors": [[4, 0, 0], [0, 4, 0], [0, 0, 4]]}, "the jump's two sites, Å": [[0.0, 0.0, 0.0], [0.0, 2.0523, 2.0523]], "the atom and its nearest at the start, from its first site": ["Pt -0.002 -0.026 -0.024", "Ag 1.965 2.032 0.042", "Ag 1.967 0.041 2.034", "Ag -1.968 0.038 2.034", "Ag -1.969 2.032 0.041", "Ag 0 -2.048 -2.048", "Ag 2.042 -2.04 0", "Ag -2.042 -2.045 0", "Ag -2.042 -0.002 -2.043", "Ag 2.041 0.003 -2.044", "Ag 0.001 -2.037 2.036", "Ag -0.002 2.035 -2.036", "Ag -0.001 -4.118 0", "Ag -4.095 0.005 0.006", "Ag 0 0.001 -4.118", "Ag 4.094 0.009 0.009", "Ag -0.001 0.022 4.106", "Ag 0.001 4.106 0.023"], "the atom and its nearest at the top, from its first site": ["Pt 0 1.026 1.026", "Ag -2.239 -0.012 2.063", "Ag 2.239 2.064 -0.01", "Ag 2.235 -0.016 2.067", "Ag -2.235 2.068 -0.014", "Ag -0.003 -1.866 1.932", "Ag 0.003 3.918 0.12", "Ag 0.005 1.933 -1.867", "Ag -0.005 0.119 3.92", "Ag -2.058 2.055 4.053", "Ag 2.058 -0.003 -2.001", "Ag -2.054 -0.003 -2.004", "Ag 2.054 2.055 4.056", "Ag -2.057 -2.003 -0.006", "Ag 2.057 4.055 2.058", "Ag -2.055 4.057 2.056", "Ag 2.055 -2.005 -0.003", "Ag 0 4.057 4.058", "Ag 0 -2.005 -2.006"]}, "run_times": ["r²SCAN relaxation of the perfect crystal (1 atoms): 7 s on 8 vCPUs (AMD EPYC).", "r²SCAN relaxations and nudged elastic band in the DFT code (63 atoms): 3,509 s on 16 vCPUs (Intel Xeon 6975P-C).", "r²SCAN single points along a jump, with their models in local orbitals, in the DFT code (63 atoms): 1,214 s on 16 vCPUs (Intel Xeon 6975P-C).", "PBEsol stresses of the perfect crystal, for its volume, in the DFT code (1 atoms): 8 s on 8 vCPUs (AMD EPYC).", "PBEsol single points along a jump, with their models in local orbitals, in the DFT code (63 atoms): 1,100 s on 16 vCPUs (Intel Xeon 6975P-C).", "RPBE stresses of the perfect crystal, for its volume, in the DFT code (1 atoms): 8 s on 8 vCPUs (AMD EPYC).", "RPBE single points along a jump, with their models in local orbitals, in the DFT code (63 atoms): 1,525 s on 16 vCPUs (AMD EPYC 9755).", "LAK stresses of the perfect crystal, for its volume, in the DFT code (1 atoms): 7 s on 8 vCPUs (AMD EPYC).", "LAK single points along a jump, with their models in local orbitals, in the DFT code (63 atoms): 1,823 s on 16 vCPUs (AMD EPYC 9755).", "r²SCAN residual resistivity in the DFT code (63 atoms): 254 s on 16 vCPUs (Intel Xeon Platinum 8488C)."]}